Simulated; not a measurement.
{"formula": "Li6Te2S", "space_group": "I4/mmm", "property": "orbital make-up of the electronic states", "method": {"name": "r²SCAN, with Löwdin's projections of the states", "program": "our DFT code", "known_error": "In our tests on 61 crystals, our DFT code and VASP agreed within 0.05 eV on a centre and 1 point on a share nine times in ten, but another choice of orbitals often changes a share by 10 to 60% of itself, and typically moves a centre by 0.1 eV, or by 0.3 for an early metal's d and 0.7 for a metal's p."}, "notes": ["Our DFT code projects the states on free atoms' orbitals, made orthogonal by Löwdin's method, and our own script averages over energy, so counts and shares are approximate.", "A shell's centre is the mean energy of the middle 80% of its filled states, over all its element's atoms, and its marks are the means around their 10% and 90% points. Its count includes its share of the bonds, so a formally empty shell has one too.", "Energies are from the valence-band top, and states are counted down to −17 eV. A shell may have gaps between its marks, so its centre is a mean and needn't be a level. Weight in a distant band can pull a mark far out, and the centre too.", "The shares of the highest filled and the lowest empty state are means over any states that are degenerate with them. Those within 0.3 eV can differ, since a flatter band nearby can outweigh that state.", "These states are calculated without spin–orbit coupling, which would split Te 5p.", "The remaining notes are on the crystal's structure and ground state.", "The gap in r²SCAN is typically 20 to 30% too narrow, by our tests.", "With spin–orbit coupling a gap in r²SCAN is usually too narrow, so it needn't be nearer the real one than the gap without."], "caution": "Some of these results are doubtful; see the notes after them.", "structure": {"cell": {"a": 4.395, "c": 18.944}, "sites": [["Li", "4d", 0, 0.5, 0.25], ["Li", "8g", 0, 0.5, 0.0736], ["Te", "4e", 0, 0, 0.3384], ["S", "2a", 0, 0, 0]], "relaxed_in": "r²SCAN", "starting_structure": "a calculated one from the Alexandria database"}, "values": {"filled_shells": {"Te 5s": {"electrons_per_atom": 1.7, "centre_eV": -9.86, "lower_mark_eV": -10.1, "upper_mark_eV": -9.5}, "Te 5p": {"electrons_per_atom": 5.4, "centre_eV": -1.38, "lower_mark_eV": -2.6, "upper_mark_eV": -0.4}, "S 3p": {"electrons_per_atom": 5.4, "centre_eV": -1.93, "lower_mark_eV": -2.8, "upper_mark_eV": -1.0}}, "shares_within_0.3_eV_of_the_valence_band_top_percent": {"Te 5p": 91, "S 3p": 7, "the rest": 2}, "shares_within_0.3_eV_of_the_conduction_band_bottom_percent": {"Te 5p": 2, "Te 5s": 1, "S 3p": 1, "the rest": 96}, "shares_of_the_highest_filled_state_percent": {"Te 5p": 89, "S 3p": 10, "the rest": 1}, "shares_of_the_lowest_empty_state_percent": {"the rest": 100}}, "ground_state": {"method": "r²SCAN", "program": "our DFT code", "energy_above_hull_meV_per_atom": 39, "magnetic_order": "none"}, "notes_on_the_results": {"notes": ["The rest of the states lies in shells that aren't named, such as most elements' outer s, or in no orbital, as between the atoms. At the conduction-band bottom it is so large that the named shells are a poor description. Most metals' empty p shells aren't projected on, so their neighbours' counts and shares take in part of that weight."]}, "run_times": {"this_property": ["Our DFT code, r²SCAN single point with density of states (9 atoms, 6×6×6 k-mesh, 13×13×13 k-mesh for the density of states): 14 s on 16 vCPUs (Intel Xeon)."]}}